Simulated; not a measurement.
{"formula": "CaMg6NiO8", "space_group": "P4/mmm", "property": "band gap", "method": {"name": "HSE06, without phonons or spin–orbit coupling", "program": "dft", "known_error": "In our tests on 44 magnetic insulators of 3d metals, HSE06 missed the measured gap, mostly an edge of absorption, by 0.7 eV on average, and was usually too wide."}, "notes": ["Excitations within a partly filled d shell can absorb light far below this gap.", "The remaining notes are on the crystal's structure and ground state.", "r²SCAN+U can choose the wrong magnetic order, or give one to a crystal that really has none."], "values": {"band_gap_eV": 5.05, "gap_type": null, "least_direct_gap_eV": null, "sizes_of_the_largest_moments_within_atomic_spheres_μB": {"Ni": 1.67}}, "structure": {"cell": {"a": 4.32, "c": 8.532}, "sites": [["Ca", "1a", 0, 0, 0], ["Mg", "1c", 0.5, 0.5, 0], ["Mg", "1d", 0.5, 0.5, 0.5], ["Mg", "4i", 0, 0.5, 0.2575], ["Ni", "1b", 0, 0, 0.5], ["O", "2e", 0, 0.5, 0.5], ["O", "2f", 0, 0.5, 0], ["O", "2g", 0, 0, 0.2642], ["O", "2h", 0.5, 0.5, 0.2513]], "relaxed_in": "r²SCAN+U (U = 2.4 eV on Ni)", "starting_structure": "a calculated one from the Materials Project"}, "ground_state": {"method": "r²SCAN+U", "program": "dft", "energy_above_hull_meV_per_atom": 79, "band_gap_eV": 3.86, "magnetic_order": "antiferromagnetic"}, "notes_on_the_results": {"notes": ["Whether the gap is direct is left open, since the calculated cell, of 32 atoms, is nearly 16 copies of a smaller one, whose bands it folds together."]}, "run_times": {"this_property": ["HSE06 single point with band energies (32 atoms, 3×3×3 k-mesh, bands at 4 k-points, spin-polarised): 61 s on 16 vCPUs (AMD EPYC)."]}}